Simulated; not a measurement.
{"material": "CrGe on GaP(001)", "family": "semiconductors under one contact", "design": {"semiconductor": "GaP", "face": "(001)", "contact": "CrGe"}, "method": "Our DFT code. The contact is strained by up to 7% to fit the semiconductor's face, in up to eight orientations. For each, the learned potential PET-MAD searches where the two crystals end and how their outer atoms lie. Cells are ranked by its interface energy plus its energy for straining 1 nm of the contact. The lowest four, of those within 0.4 J/m² of the lowest, are relaxed in r²SCAN with PAW at 480 eV. Each alternates semiconductor and contact, with no vacuum and two interfaces, which are searched separately. Unless the face is polar, its barrier is the mean of the two. The electrostatic potential in the semiconductor's middle places the bulk's HSE06 band edges against r²SCAN's Fermi level, and the result is the mean over the cells. A cell's k-mesh is shifted to leave out the zone's centre and its other high-symmetry points, so that r²SCAN's narrow gap holds the Fermi level back less. VASP supplied the edges' small steps from the k-mesh to the true extrema, and the valence edge's rise by spin–orbit coupling.", "check_against_measurements": {"summary": "The calculated electron barriers were compared with 84 published values, for cleanly laid metals and a few silicides on 16 semiconductors, and their difference between two semiconductors under one contact was 0.42 eV off (root mean square), or 0.38 eV without two partly finished cases. Diamond, SiC, GaN and ZnO were then set aside, as their barriers had been 0.6 to 1.2 eV off in separate checks of changing the contact, and on the other eleven it was 0.30 eV off, against 0.58 eV for predicting none, with barriers that were 0.16 eV too low on average, and nearly 0.4 eV on ZnS, ZnTe and CdTe. The difference between two contacts on one III–V crystal was worse than predicting none, and so was that between two nitrides or other such compounds on Si or Ge. On Ge, counting a later comparison, six of the seven contacts that were calculated under 0.35 eV measure 0.49 to 0.60. The ordered alloys, InAs, GaSb, AlSb, AlP, BP, BAs, BeTe, CdSe, the polar faces of CdS, compound contacts on any of these but Si and Ge, hole barriers, interface energies and the effect of changing the face are unchecked.", "properties": {"electron barrier": {"bar": "missed, with an error in a change of 0.42 eV, against a bar of 0.40 and 1.50 for predicting no change, once two partly finished cases are counted", "least_change_taken_as_resolved": "0.45 eV"}}, "failed": {"a barrier's change between two contacts on one III–V crystal": "an error in a change of 0.22 eV, against a bar of 0.40 and 0.17 for predicting no change", "a barrier's change between two nitrides or other such compounds on Si or Ge": "an error in a change of 0.36 eV, against a bar of 0.40 and 0.26 for predicting no change"}}, "no_result": "2 of its 2 cells gave no result, as their electrons didn't reach self-consistency, their distances or energies were impossible, or their runs were lost.", "run_times": ["structure search with the learned potential PET-MAD, 2 runs (247 atoms): 1,435 to 1,955 s each on 16 vCPUs (AMD EPYC)."]}